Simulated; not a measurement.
{"formula": "CuNiSnO4", "space_group": "Imma", "property": "electric field gradients and quadrupole couplings", "method": {"name": "r²SCAN+U (U = 3 eV on Cu and 2.4 eV on Ni)", "program": "our DFT code", "known_error": "In our tests on 74 crystals, none a known magnet or with a U, 83 quadrupole couplings lay typically 10% from the measured ones, but small ones can be far off, and in four salts with nearly degenerate d orbitals Fe's Mössbauer splittings were mostly 1.6 to 3 times too large."}, "notes": ["The gradients are for atoms at rest. Vzz is the tensor's principal value of largest size. A coupling is the size of eQVzz/h, for the isotope's tabulated quadrupole moment Q (Stone, IAEA, INDC(NDS)-0833, 2021). A site's number counts its element's sites in the structure's order.", "Spin–orbit coupling is left out, which can move the gradients at and beside Sn. In our tests it moved some heavy elements' by next to nothing, and Bi's in Bi₂Se₃ by over half.", "The gradient at Ni is less sure than the known error says. In our repeats of gradients over 0.3 × 10²¹ V/m² that passed our other checks, our DFT code's and VASP's sizes differed by over a quarter at 17 of 48 sites of Ni and 12 of 44 of Ir, against 4% of all others.", "The gradients are those of the magnetic state, whose order, uneven filling of the orbitals or slight distortion can give a site a gradient or an asymmetry that the structure's symmetry forbids. Where it makes a site's atoms differ, the largest is given. An NQR line leaves out the hyperfine field of that order, which would split it.", "The remaining notes are on the crystal's structure and ground state.", "In our tests on ten oxides and oxychlorides of divalent Cu, the gap in r²SCAN with a U missed measured ones by 0.4 eV on average, and was from 1.0 too narrow to 0.4 too wide.", "r²SCAN+U can choose the wrong magnetic order, or give one to a crystal that really has none.", "Where Cu is beyond divalent, the gap and the moments can be false: r²SCAN with a U gave both to LaCuO₃, whose films are paramagnetic metals (Wang et al., arXiv:2504.07369, 2025)."], "caution": "Some of these results are doubtful; see the notes after them.", "structure": {"cell": {"a": 6.118, "b": 6.34, "c": 8.102}, "sites": [["Cu", "4e", 0, 0.25, 0.6439], ["Ni", "4c", 0.25, 0.25, 0.25], ["Sn", "4a", 0, 0, 0], ["O", "8h", 0, 0.0294, 0.2508], ["O", "8i", 0.2237, 0.25, -0.0066]], "relaxed_in": "r²SCAN+U (U = 3 eV on Cu and 2.4 eV on Ni)", "starting_structure": "a calculated one from the Alexandria database"}, "values": {"sites": {"Cu": {"Vzz_1e21_V_per_m2": -23.3, "asymmetry": 0.49, "Vzz_axis": "along c", "isotope": "63Cu", "quadrupole_coupling_size_MHz": 124, "highest_NQR_line_MHz": 64.4}, "Ni": {"Vzz_1e21_V_per_m2": 2.31, "asymmetry": 0.14, "isotope": "61Ni", "quadrupole_coupling_size_MHz": 9.04, "highest_NQR_line_MHz": 4.53}, "Sn": {"Vzz_1e21_V_per_m2": 8.94, "asymmetry": 0.91}, "O1": {"Vzz_1e21_V_per_m2": 4.96, "asymmetry": 0.65, "isotope": "17O", "quadrupole_coupling_size_MHz": 3.07, "highest_NQR_line_MHz": 0.861}, "O2": {"Vzz_1e21_V_per_m2": -4.01, "asymmetry": 0.08, "isotope": "17O", "quadrupole_coupling_size_MHz": 2.48, "highest_NQR_line_MHz": 0.744}}}, "ground_state": {"method": "r²SCAN+U", "program": "our DFT code", "energy_above_hull_meV_per_atom": 87, "magnetic_order": "antiferromagnetic"}, "notes_on_the_results": {"notes": ["By Löwdin's projections, Cu's d orbitals hold 9.23 electrons, and dxy + dx²−y² − (dxz + dyz)/2 − dz² is −0.68, with z along the axis of Vzz. These counts move charge from anions to cations, so they compare only between sites with like neighbours, and to about 0.03 electron. A positive imbalance makes Vzz more positive, but uneven p orbitals, which aren't counted, often outweigh it.", "Where the asymmetry is near 1, Vzz's sign and axis say little.", "The remaining notes are on the crystal's structure and ground state.", "The electrons with a U may settle in several states, and this is the lowest that a search found in this cell."]}, "run_times": {"this_property": ["Our DFT code, r²SCAN+U single point with electric field gradients (28 atoms, 144 k-points, spin-polarised): 64 s on 16 vCPUs (AMD EPYC).", "Our DFT code, r²SCAN+U single point (28 atoms, 144 k-points, spin-polarised): 70 s on 16 vCPUs (AMD EPYC).", "Together these used 36 vCPU-minutes."]}}